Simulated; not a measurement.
{"formula": "Ca6Au5As", "space_group": "Immm", "property": "orbital make-up of the electronic states", "method": {"name": "r²SCAN, with Löwdin's projections of the states", "program": "our DFT code", "known_error": "In our tests on 61 crystals, our DFT code and VASP agreed within 0.05 eV on a centre and 1 point on a share nine times in ten, but another choice of orbitals often changes a share by 10 to 60% of itself, and typically moves a centre by 0.1 eV, or by 0.3 for an early metal's d and 0.7 for a metal's p."}, "notes": ["Our DFT code projects the states on free atoms' orbitals, made orthogonal by Löwdin's method, and our own script averages over energy, so counts and shares are approximate.", "A shell's centre is the mean energy of the middle 80% of its filled states, over all its element's atoms, and its marks are the means around their 10% and 90% points. Its count includes its share of the bonds, so a formally empty shell has one too.", "Energies are from the Fermi level, and states are counted down to −12 eV, or −17 for As 4s and As 4p. A shell may have gaps between its marks, so its centre is a mean and needn't be a level. Weight in a distant band can pull a mark far out, and the centre too.", "Densities of states are of both spins, and are converged to about 5%, except beside narrow peaks and in dips. Those at the Fermi level are averaged over about 0.1 eV, so beside a steep edge they take in its tail.", "The empty d shell of Ca is projected on for the shares, and not for the counts.", "The d shell of Ca is wide enough to take in part of the neighbours' states, so its weight at the Fermi level can be too high.", "These states are calculated without spin–orbit coupling, which would split Au 5d."], "caution": "Some of these results are doubtful; see the notes after them.", "structure": {"cell": {"a": 5.049, "b": 7.249, "c": 15.419}, "sites": [["Ca", "4g", 0, 0.2569, 0], ["Ca", "8l", 0, 0.2455, 0.3366], ["Au", "2b", 0, 0.5, 0.5], ["Au", "4i", 0, 0, 0.1649], ["Au", "4j", 0.5, 0, 0.3195], ["As", "2c", 0.5, 0.5, 0]], "relaxed_in": "r²SCAN", "starting_structure": "a calculated one from the Alexandria database"}, "values": {"filled_shells": {"Au 5d": {"electrons_per_atom": 9.9, "centre_eV": -4.7, "lower_mark_eV": -5.2, "upper_mark_eV": -4.0}, "As 4s": {"electrons_per_atom": 1.8, "centre_eV": -10.65, "lower_mark_eV": -10.7, "upper_mark_eV": -8.4}, "As 4p": {"electrons_per_atom": 4.9, "centre_eV": -2.35, "lower_mark_eV": -4.4, "upper_mark_eV": -1.1}}, "states_at_the_fermi_level_per_eV_per_atom": 0.41, "mean_states_per_eV_per_atom_in_ranges_from_the_fermi_level": {"−1.5 to 0 eV": 0.27, "−0.3 to 0 eV": 0.4, "0 to 0.3 eV": 0.52, "0 to 1.5 eV": 0.46}, "shares_at_the_fermi_level_percent": {"Ca 3d": 47, "Au 5d": 3, "As 4p": 3, "the rest": 47}, "states_at_the_fermi_level_per_eV_per_atom_of_its_element": {"Ca 3d": 0.39, "Au 5d": 0.032, "As 4s": 0.016, "As 4p": 0.13}}, "ground_state": {"method": "r²SCAN", "program": "our DFT code", "energy_above_hull_meV_per_atom": 46, "magnetic_order": "none"}, "notes_on_the_results": {"notes": ["Within 1.5 eV of the Fermi level the density of states, per eV and atom and averaged over about 0.1 eV, is highest (0.55) at +0.20 eV. Within 1.5 eV of the Fermi level it is lowest (0.100) at −0.95 eV.", "The rest of the states lies in shells that aren't named, such as most elements' outer s, or in no orbital, as between the atoms. At the Fermi level it is so large that the named shells are a poor description. Most metals' empty p shells aren't projected on, so their neighbours' counts and shares take in part of that weight."]}, "run_times": {"this_property": ["Our DFT code, r²SCAN single point with density of states, 2 runs (12 atoms, 8×8×8 k-mesh, 14×14×14 k-mesh for the density of states): 67 to 76 s each on 16 vCPUs (AMD EPYC).", "Of these, the runs added for the analysis of the shells (methods run: r²SCAN) used 18 vCPU-minutes.", "Of these, the runs added for the analysis of the Fermi level (methods run: r²SCAN) used 20 vCPU-minutes.", "A calculation may also rest on runs that weren't added for it."]}}